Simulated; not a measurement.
{"formula": "La5In2Si", "space_group": "Pbam", "property": "orbital make-up of the electronic states", "method": {"name": "r²SCAN, with Löwdin's projections of the states", "program": "our DFT code", "known_error": "In our tests on 61 crystals, our DFT code and VASP agreed within 0.05 eV on a centre and 1 point on a share nine times in ten, but another choice of orbitals often changes a share by 10 to 60% of itself, and typically moves a centre by 0.1 eV, or by 0.3 for an early metal's d and 0.7 for a metal's p."}, "notes": ["Our DFT code projects the states on free atoms' orbitals, made orthogonal by Löwdin's method, and our own script averages over energy, so counts and shares are approximate.", "A shell's centre is the mean energy of the middle 80% of its filled states, over all its element's atoms, and its marks are the means around their 10% and 90% points. Its count includes its share of the bonds, so a formally empty shell has one too.", "Energies are from the Fermi level, and states are counted down to −12 eV, or −17 for La 5d, In 5s, In 5p and Si 3p. A shell may have gaps between its marks, so its centre is a mean and needn't be a level. Weight in a distant band can pull a mark far out, and the centre too.", "Densities of states are of both spins, and are converged to about 5%, except beside narrow peaks and in dips. Those at the Fermi level are averaged over about 0.1 eV, so beside a steep edge they take in its tail.", "The rest of the states lies in shells that aren't named, such as most elements' outer s, or in no orbital, as between the atoms. Most metals' empty p shells aren't projected on, so their neighbours' counts and shares take in part of that weight.", "The d shell of La is wide enough to take in part of the neighbours' states, so its weight in the filled states and at the Fermi level can be too high.", "The f shell of La is empty in the free atom, so its count is mixed in from other states, and its weight in the filled states and at the Fermi level depends much on the projection.", "These states are calculated without spin–orbit coupling, which would split In 5p."], "values": {"filled_shells": {"La 5d": {"electrons_per_atom": 2.2, "centre_eV": -1.49, "lower_mark_eV": -4.7, "upper_mark_eV": -0.3}, "La 4f": {"electrons_per_atom": 0.1, "centre_eV": -0.96, "lower_mark_eV": -3.0, "upper_mark_eV": -0.2}, "In 5s": {"electrons_per_atom": 1.2, "centre_eV": -5.19, "lower_mark_eV": -5.6, "upper_mark_eV": -4.1}, "In 5p": {"electrons_per_atom": 2.1, "centre_eV": -1.16, "lower_mark_eV": -2.3, "upper_mark_eV": -0.3}, "Si 3p": {"electrons_per_atom": 2.8, "centre_eV": -1.96, "lower_mark_eV": -2.6, "upper_mark_eV": -0.8}}, "states_at_the_fermi_level_per_eV_per_atom": 0.79, "mean_states_per_eV_per_atom_in_ranges_from_the_fermi_level": {"−1.5 to 0 eV": 0.94, "−0.3 to 0 eV": 0.83, "0 to 0.3 eV": 0.57, "0 to 1.5 eV": 1.22}, "shares_at_the_fermi_level_percent": {"La 5d": 62, "In 5p": 16, "La 4f": 8, "Si 3p": 6, "In 5s": 1, "the rest": 7}, "states_at_the_fermi_level_per_eV_per_atom_of_its_element": {"La 5d": 0.78, "La 4f": 0.097, "In 5s": 0.025, "In 5p": 0.52, "Si 3p": 0.38}}, "structure": {"cell": {"a": 6.98, "b": 13.475, "c": 5.364}, "sites": [["La", "2a", 0, 0, 0], ["La", "4g", 0.1422, 0.2846, 0], ["La", "4h", 0.1459, 0.5851, 0.5], ["In", "4h", 0.1028, 0.8444, 0.5], ["Si", "2c", 0, 0.5, 0]], "relaxed_in": "r²SCAN", "starting_structure": "a calculated one from the Alexandria database"}, "ground_state": {"method": "r²SCAN", "program": "our DFT code", "energy_above_hull_meV_per_atom": 31, "magnetic_order": "none"}, "notes_on_the_results": {"notes": ["Within 1.5 eV of the Fermi level the density of states, per eV and atom and averaged over about 0.1 eV, is highest (2.16) at the upper end of that range. Within 1.5 eV of the Fermi level it is lowest (0.46) at +0.20 eV."]}, "run_times": {"this_property": ["Our DFT code, r²SCAN single point with density of states (16 atoms, 105 k-points, 600-point k-mesh for the density of states): 74 s on 16 vCPUs (AMD EPYC)."]}}